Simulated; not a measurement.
{"formula": "Ba2Zn3Ga4Al", "space_group": "P-4m2", "property": "optical response and colour of a metal", "method": {"name": "r²SCAN", "program": "our DFT code", "known_error": "In our tests on 21 metals, its reflectance near 633 nm missed the measured one by 4 percentage points in the median, but by 19 to 28 in copper, TiN and AuAl₂, and in an earlier test by 38 in VN."}, "notes": ["The spectrum is that of independent particles, without local fields or spin–orbit coupling. The free electrons' damping isn't calculated, but taken as 0.1 eV. The transitions between bands are smeared by 0.1 eV, and their lifetimes, which would smooth peaks and dips, are left out.", "A reflectance is a flat surface's at normal incidence, and the colour is that of its mirror reflection in daylight. They and ε are means over polarisations. The film is free-standing and has that mean ε, and the sunlight is AM1.5G. The sphere is far smaller than the wavelength, and a value for a range is a mean over photon energy. The dip is the lowest clear local minimum from 390 to 750 nm, and its place is only rough.", "The lowest plasmon is taken as the first energy at which ε₁ rises through zero with an ε₂ under 2, or under 5 if that zero is sharp. The strongest peak of energy loss can lie far higher. Over 8 eV ε₁ often grazes zero, so the plasmon can be many eV wide, and another zero could have counted. Its energy hasn't been tested against measurement."], "structure": {"cell": {"a": 4.435, "c": 11.19}, "sites": [["Ba", "2g", 0, 0.5, 0.2515], ["Zn", "1a", 0, 0, 0], ["Zn", "2g", 0, 0.5, 0.6282], ["Ga", "1c", 0.5, 0.5, 0.5], ["Ga", "1d", 0, 0, 0.5], ["Ga", "2g", 0, 0.5, 0.8681], ["Al", "1b", 0.5, 0.5, 0]], "relaxed_in": "r²SCAN", "starting_structure": "a calculated one from the Alexandria database"}, "values": {"unscreened_plasma_energy_of_free_electrons_eV": 4.92, "least_unscreened_plasma_energy_over_polarisations_eV": 3.34, "polarisation_of_plasmon_and_onset": "across c", "lowest_plasmon_eV": 11.51, "interband_onset_eV": null, "reflectance_percent": {"450 nm": 56, "550 nm": 53, "633 nm": 53, "650 nm": 53}, "permittivity_at_633_nm": {"ε1": 0.56, "ε2": 20}, "dip_in_reflectance": {"wavelength_nm": 720, "reflectance_percent": 51}, "interband_ε2": {"0.5 eV": 51, "0.75 eV": 24, "1 eV": 17, "1.25 eV": 17, "1.5 eV": 19, "2 eV": 20, "3 eV": 16, "5 eV": 5.6}, "colour_CIELAB": {"L*": 78, "a*": 2, "b*": -2, "C*": 2}, "sunlight_absorbed_by_an_opaque_piece_percent": 40, "daylight_through_a_10_nm_film_percent": 23, "width_of_hyperbolic_range_eV": 0.0, "absorption_of_a_small_sphere_in_water_um2_per_um3": {"400 to 700 nm": 14, "700 to 1350 nm": 7.0}, "mean_interband_ε2_from_800_to_2500_nm": 23}, "ground_state": {"method": "r²SCAN", "program": "our DFT code", "energy_above_hull_meV_per_atom": 22, "magnetic_order": "none"}, "repeats": [{"of": "a metal's optical spectrum", "report": ["Where the record gives no value, any figure that this repeat has for it isn't a value either.", "Optical spectrum by independent particles, in VASP with r²SCAN, on the structure that r²SCAN relaxed in our DFT code, without local fields or spin–orbit coupling. It takes from our DFT code what the highest bands add to ε₁. The free electrons' damping isn't calculated, but taken as 0.1 eV. VASP smears the transitions by 0.24 eV, against 0.1 in our DFT code, so more of the lowest ones' absorption can show at 0.5 eV.", "The free electrons' plasma energy is 4.83 eV (5.5 across c and 3.2 along c). The plasmon is given for light polarised across c, where the crystal conducts best. That polarisation's ε₁ first rises through zero at 1.82 eV, but with an ε₂ of 20 that is too damped to count as a plasmon. The lowest zero that is sharp, or has little loss, is the plasmon at 11.47 eV.", "The transitions between bands give a mean ε₂ of 64 at 0.5 eV, 20 at 1 eV, 19 at 2 eV, 15 at 3 eV and 5.8 at 5 eV. For light polarised across c, their ε₂ is already over 1 at 0.3 eV, the lowest energy that is looked at, so no onset is given. A clear window, in which it stays under 1 just above the plasmon, is looked for only where the plasmon lies under 5 eV.", "At 633 nm (1.96 eV) the mean ε is 0.67 + 20i, which carries no surface plasmon at this wavelength, so that the quality −ε₁/ε₂ counts as 0, and a flat surface reflects 53%, as a mean over polarisations. By axis, ε is −0.42 + 21i across c and 2.8 + 18i along c. By axis it reflects 55% across c and 49% along c, a contrast of 5 points by the unrounded values.", "It reflects 56% at 450 nm, 53% at 550 nm and 53% at 650 nm, with a dip to 52% at 704 nm. In daylight that is a lightness L* of 78, with a* = 1 (red is positive and green negative) and b* = −3 (yellow is positive and blue negative), for a chroma of 3.", "An opaque piece absorbs 40% of sunlight (AM1.5G), and a free film 10 nm thick, with its ε averaged over directions, would pass 23% of daylight.", "A sphere of it in water, far smaller than the wavelength, has a cross-section for absorption, in μm² for each μm³, of 14 from 400 to 700 nm and 6.9 from 700 to 1350 nm, as means over photon energy. It has no strong, clear peak between 0.5 and 5 eV, but rises to 92 by 5 eV. The sphere's plasmon needs ε₁ near −3.5 and a small ε₂.", "From 800 to 2500 nm the transitions between bands give a mean ε₂ of 26. Within that range their ε₂ is 64 at 0.5 eV, 29 at 0.75 eV, 20 at 1 eV, 19 at 1.25 eV and 18 at 1.5 eV.", "From 1.87 eV to 2.59 eV, ε₁ is negative for one polarisation and positive for another, and that is the widest of several such stretches. But to count as hyperbolic it has to be larger in size than ε₂ in both, and no such range is 0.05 eV wide. Within that stretch it comes nearest at 2.45 eV, where ε is −1.8 + 20i across c and 1.7 + 18i along c.", "These values are from the mean of the spectra on several k-meshes, whose plasma energies are 4.8, 4.8 and 4.9 eV."]}], "notes_on_the_results": {"notes": ["The free electrons' plasma energy is 4.92 eV (5.5 across c and 3.3 along c). The plasmon is given for light polarised across c, where the crystal conducts best. That polarisation's ε₁ first rises through zero at 1.74 eV, but with an ε₂ of 19 that is too damped to count as a plasmon. The lowest zero that is sharp, or has little loss, is the plasmon at 11.51 eV.", "For light polarised across c, the ε₂ of the transitions between bands is already over 1 at 0.3 eV, the lowest energy that is looked at, so no onset is given. A clear window, in which it stays under 1 just above the plasmon, is looked for only where the plasmon lies under 5 eV.", "At 633 nm, by axis, ε is −0.81 + 22i across c and 3.3 + 18i along c. Depending on the polarisation, it reflects 56% across c and 49% along c, a contrast of 7 points.", "The absorption of a small sphere of it in water has no strong, clear peak between 0.5 and 5 eV, but rises to 93 μm² per μm³ by 5 eV. The sphere's plasmon needs ε₁ near −3.5 and a small ε₂.", "From 1.89 eV to 2.66 eV, ε₁ is negative for one polarisation and positive for another, and that is the widest of several such stretches. But to count as hyperbolic it has to be larger in size than ε₂ in both, and no such range is 0.05 eV wide. Within that stretch it comes nearest at 2.12 eV, where ε is −3.3 + 20i across c and 3.0 + 17i along c."]}, "run_times": {"this_property": ["Our DFT code, r²SCAN single point with independent-particle optics (10 atoms, 294 k-points, 147-point k-mesh for the optics, 130 bands, k·p interpolation between the k-points): 85 s on 4 vCPUs (AMD EPYC)."]}}